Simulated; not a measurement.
{"formula": "K2ThMo3O12", "space_group": "C2/c", "property": "relaxed structure and formation energy", "method": {"name": "r²SCAN", "program": "our DFT code", "known_error": "On oxides and halides in our tests, it missed measured formation enthalpies by 0.07 eV per atom and volumes by 1% on average. Its competing phases and elements may have used any of our builds. Put on one zero, their energies agreed within 0.13 meV per atom in nine of ten, but about one magnetic run in fifty ended in another state."}, "notes": ["The values with spin–orbit coupling rest on a further run, with no atom moved. All the others leave it out. In our tests on ThN and ThTe, the coupling raised the formation energy by 0.01 eV per atom in our DFT code, but by 0.06 and 0.03 in VASP.", "The hull is built from a list of measured and predicted phases of these elements, in the same method. Most of those were relaxed by a learned potential and then loosely by DFT, which in a few left the potential's cell as it was.", "In our tests the cohesive energies of 22 transition metals missed by 0.4 eV per atom on average, and a compound carries its elements' errors in proportion.", "In our tests the cohesive energies of Th to Cm missed by up to 1 eV per atom.", "A label such as Mo1 counts that element's sites, in the structure's order.", "The formation energy is relative to bcc K, fcc Th, bcc Mo and O₂ molecules.", "The relaxed crystal is itself among the listed phases, one from the Materials Project.", "Thorium has no stable isotope, so this crystal is radioactive.", "In a wide-gap oxide of Ti, V, Nb, Ta, Mo or W, the gap in r²SCAN is typically 0 to 15% below the measured edge of absorption, by our tests."], "values": {"formation_energy_eV_per_atom": -2.513, "energy_above_hull_meV_per_atom": 55, "cohesive_energy_eV_per_atom": 5.77, "band_gap_eV": 3.08, "gap_is_direct": true, "least_direct_gap_eV": 3.08, "density_g_per_cm3": 4.51, "volume_Å3_per_atom": 16.18, "magnetic_order": "none", "formation_energy_with_spin_orbit_eV_per_atom": -2.513, "band_gap_with_spin_orbit_eV": 3.07, "least_direct_gap_with_spin_orbit_eV": 3.07, "dimensions_of_bonding": 3, "is_polar": false, "nearest_neighbours_Å": {"Mo–O": 1.72, "Th–O": 2.35, "K–O": 2.6}, "neighbours": {"K": "7 O at 2.60 to 2.86 Å [1 more O at 3.54 Å]", "Th": "8 O at 2.35 to 2.63 Å [ThO₈ triangular dodecahedron]", "Mo1": "4 O (2 at 1.76 and 2 at 1.82 Å) [MoO₄ tetrahedron, angles 89 to 120°]", "Mo2": "5 O (4 at 1.72 to 1.89 and 1 at 2.52 Å) [1 more O at 2.88 Å]", "O1": "1 Mo at 1.82 Å, 1 Th at 2.35 Å and 1 K at 2.74 Å", "O2": "1 Mo at 1.89 Å and 2 Th at 2.43 and 2.63 Å", "O3 and O5": "1 Mo at 1.72 to 1.76 Å and 2 K at 2.60 to 2.86 Å", "O4": "1 Mo at 1.78 Å and 1 Th at 2.37 Å", "O6": "2 Mo at 1.76 and 2.52 Å and 2 K at 2.65 and 2.84 Å"}, "shortest_distances_of_other_pairs_Å": {"Th–Mo": 3.26, "K–Mo": 3.38, "Mo–Mo": 3.57, "K–K": 3.84}, "lowest_mixture_of_other_formulas": [{"formula": "K4ThMo4O16", "space_group": "I4_1/a", "share_of_atoms": 0.694, "formation_energy_eV_per_atom": -2.502, "structure_is_from": "the Materials Project"}, {"formula": "ThMo2O8", "space_group": "Pbca", "share_of_atoms": 0.306, "formation_energy_eV_per_atom": -2.703, "structure_is_from": "the Materials Project"}], "energy_above_that_mixture_meV_per_atom": 50}, "measured": ["Measured: density 4.75 g/cm³ (monoclinically distorted scheelite, from lattice constants, X-ray).", "Measured: density 4.75 g/cm³ (monoclinically distorted scheelite, experimental).", "Measured: volume 15.38 Å³/atom (293 K, diffraction)."], "structure": {"cell": {"a": 18.284, "b": 12.028, "c": 5.408, "beta": 101.63}, "sites": [["K", "8f", 0.1842, 0.1132, 0.5095], ["Th", "4e", 0, 0.368, 0.25], ["Mo", "4e", 0, 0.0967, 0.25], ["Mo", "8f", 0.1504, 0.3956, 0.8705], ["O", "8f", 0.0449, 0.2044, 0.4642], ["O", "8f", 0.0697, 0.4543, 0.6318], ["O", "8f", 0.0689, 0.024, 0.1318], ["O", "8f", 0.1023, 0.3168, 0.0664], ["O", "8f", 0.204, 0.303, 0.7432], ["O", "8f", 0.2093, 0.4806, 0.089]], "relaxed_in": "r²SCAN", "before_relaxation": {"source": "a calculated one from the Materials Project", "space_group": "C2/c", "cell": {"a": 18.683, "b": 12.141, "c": 5.54, "beta": 102.34}, "sites": [["K", "8f", 0.1852, 0.1164, 0.4889], ["Th", "4e", 0, 0.3685, 0.25], ["Mo", "4e", 0, 0.0972, 0.25], ["Mo", "8f", 0.1478, 0.3941, 0.8732], ["O", "8f", 0.0449, 0.2064, 0.4631], ["O", "8f", 0.0676, 0.453, 0.6321], ["O", "8f", 0.069, 0.024, 0.1363], ["O", "8f", 0.101, 0.318, 0.0755], ["O", "8f", 0.2006, 0.2988, 0.7508], ["O", "8f", 0.2078, 0.4818, 0.0832]]}}, "notes_on_the_results": {"notes": ["DFT reaches this structure both by itself and after a learned potential has taken the relaxation's first steps. No distortion of lower symmetry was looked for, except any that an order of spins or orbitals brings, so the crystal may be unstable against one.", "Through its 8 O, Th shares edges with 2 Th and 1 Mo, and corners with 6 Mo. Through its 4 O, Mo1 shares an edge with 1 Th. Through its 5 O, Mo2 shares corners with 3 Th and 2 Mo (Mo–O–Mo 118°). That count leaves out K.", "The crystal lies 55 meV per atom above another structure of this formula, a measured one (COD 2020751) in space group C2/c too but with its atoms arranged differently. That structure has a formation energy of −2.568 eV per atom and 15.4 Å³ per atom, and is listed with 36 atoms in its primitive cell. On its own mesh of k-points, that structure's gap is 4.0 eV in r²SCAN.", "No moments survive from a start with parallel spins.", "The band gap is direct, at the zone-boundary point k = (1, 0, 0). The valence bands are as high at the zone-boundary point k = (0.5, 0.5, 0), to within 0.01 eV. Here k is in the reciprocal axes of the conventional cell."]}, "run_times": {"relaxation_and_ground_state": ["The learned potential PET-MAD, first guess at the structure, which DFT may not use (36 atoms): 19 s on 4 vCPUs (AMD EPYC).", "Our DFT code, r²SCAN single point, 3 runs (36 atoms): from 24 s (60 k-points) to 42 s (16 k-points, spin-polarised) on 16 vCPUs (Intel Xeon), summing to 91 s.", "Our DFT code, r²SCAN single point (36 atoms, 12 k-points): 16 s on 4 vCPUs (Intel Xeon).", "Our DFT code, r²SCAN relaxation, 2 runs (36 atoms): 10 s (12 k-points, 7 steps) and 26 s (18 k-points, 8 steps) on 16 vCPUs.", "Our DFT code, r²SCAN single point with band energies, 2 runs (36 atoms, 18 k-points): 16 s (bands at 14 k-points) and 39 s (bands at 35 k-points) on 16 vCPUs (Intel Xeon).", "Our DFT code, r²SCAN+SOC single point with band energies (36 atoms, 12 k-points, bands at 12 k-points): 16 s on 16 vCPUs (AMD EPYC).", "Together these used 55 vCPU-minutes."]}}